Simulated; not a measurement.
{"material": "amorphous Si₅₆Al₂₂B₂₂ oxynitride with 22% N", "nominal_atomic_percent": {"Al": 8.45, "B": 8.45, "N": 13.55, "O": 48.04, "Si": 21.51}, "how_its_cells_were_made": "The learned potential PET-MAD-S 1.6 cooled 6 melts of about 101 atoms (starting temperature 4100 to 4400 K) at 110 to 120 K/ps, with its pressure corrected to DFT's, to 45% of their starting temperature, and then to 300 K in a few ps. VASP, in r²SCAN+rVV10 without spin, then relaxed each glass's atoms and volume at 0 K. Springs kept the hot anions from pairing. So fast a quench leaves more disorder than a real glass has, and the composition may really crystallise or unmix.", "caution": "Some of these results are doubtful; see the notes after them.", "cell": "Number 2 of 6. One cell's values scatter about the glass's.", "atoms_in_the_cell": {"Al": 8, "B": 8, "N": 14, "O": 47, "Si": 22}, "structure": {"method": "A learned potential's quench, last relaxed in r²SCAN+rVV10 by our DFT code.", "cubic_cell_side_angstrom": 11.024, "positions_angstrom": {"Al": [[6.45, 5.82, 5.02], [4.24, 3.36, 4.6], [10.57, 2.9, 2.09], [8.76, 3.41, 4.67], [3.55, 5.09, 6.38], [1.88, 7.98, 10.35], [10.2, 8.1, 3.63], [2.63, 3.56, 1.89]], "B": [[0.44, 3.47, 10.82], [9.33, 10.55, 10.74], [0.04, 4.82, 8.73], [5.47, 1.15, 5.67], [5.83, 7.6, 2.85], [8.04, 7.83, 5.57], [6.7, 5.56, 9.69], [8.9, 5.79, 8.43]], "N": [[9.86, 4.02, 3.3], [7.68, 5.63, 8.83], [6.02, 8.69, 2.19], [3.41, 3.96, 0.19], [5.59, 6.47, 3.56], [2.9, 8.61, 8.86], [7.03, 7.18, 6.19], [5.89, 5.24, 10.71], [10.2, 5.93, 8.08], [1.98, 1.52, 7.33], [3.41, 4.38, 3.36], [10.93, 9.67, 2.99], [2.62, 10.05, 6.27], [1.34, 2.6, 9.97]], "O": [[4.97, 1.83, 4.62], [8.01, 5.17, 1.57], [9.57, 8.55, 7.58], [4.84, 8.69, 6.45], [1.38, 8.42, 0.9], [3.39, 3.33, 6.22], [8.41, 2.43, 9.02], [0.4, 7.78, 9.46], [10.03, 2.82, 0.25], [2.9, 1.9, 2.29], [5.54, 7.55, 8.66], [0.74, 10.23, 7.78], [0.35, 0.34, 5.23], [0.01, 4.68, 10.07], [5.15, 4.78, 5.54], [7.36, 2.97, 0.31], [6.6, 0.11, 2.97], [0.67, 4.02, 7.84], [1.69, 10.92, 1.2], [7.95, 5.11, 4.42], [0.93, 3.66, 1.2], [8.87, 2.81, 6.36], [8.9, 8.41, 4.88], [2.04, 5.57, 5.74], [8.96, 0.06, 4.28], [6.65, 0.48, 5.56], [4.49, 9.94, 4.15], [9.38, 6.86, 2.77], [2.93, 7.86, 4.91], [8.64, 0.68, 0.03], [7.12, 9.36, 7.74], [7.67, 2.32, 3.9], [10.77, 1.37, 2.83], [3.52, 1.24, 10.84], [10.6, 1.67, 8.06], [4.08, 6.19, 1.48], [4.3, 10.7, 1.69], [0.32, 7.22, 4.55], [10.41, 10.12, 0.38], [8.72, 0.24, 7.42], [4.79, 1.14, 6.89], [1.09, 7.78, 6.97], [3.72, 6.05, 7.76], [3.8, 2.81, 8.75], [5.69, 4.17, 2.12], [3.41, 6.64, 10.21], [8.85, 9.81, 9.69]], "Si": [[3.56, 2.11, 7.3], [1.61, 7.04, 5.39], [8.91, 5.35, 2.95], [7.49, 0.76, 4.15], [1.98, 9.18, 7.6], [6.14, 8.21, 7.27], [4.63, 5.33, 2.74], [8.62, 9.82, 8.11], [1.32, 0.17, 6.5], [3.1, 0.67, 1.29], [0.6, 9.76, 1.42], [5.37, 10.12, 2.74], [3.75, 9.2, 5.34], [10.77, 7.57, 8.04], [9.06, 1.83, 7.62], [4.15, 5.42, 0.07], [10.52, 0.12, 3.8], [0.93, 2.45, 8.33], [3.93, 7.27, 8.74], [3.05, 2.65, 10.2], [6.8, 4.32, 0.98], [8.62, 2.22, 10.62]]}}, "density": {"method": "The volume that VASP's r²SCAN+rVV10 gave after the learned potential's quench.", "known_error": "It was 4% from the measured density (root mean square) in 45 oxide glasses and dense films.", "g_per_cm3": 2.32}, "thermal_conductivity": {"method": "Calculated by the harmonic theory of Allen and Feldman, in r²SCAN+rVV10 without spin, by our plane-wave PAW DFT code. That relaxed the cell's atoms again at its volume, to 0.003 eV/Å, and found its force constants by perturbation theory, at 500 eV and Γ. They were interpolated to 4×4×4 wavevectors, with the long-ranged forces of the Born charges. A mode's diffusivity sums its couplings to the others by the heat flux, and we gave that sum's delta function a Gaussian's standard deviation of 1.6 meV, which is four spacings of the lower half of the modes. The modes have Bose–Einstein statistics, and the structure is frozen at every temperature. Anharmonicity, the long free paths of sound waves, any electrons' heat and a film's interfaces are left out.", "known_error": "It usually reads low, and it failed its check on films. For about 55 bulk oxide glasses at room temperature, it gave a median 0.8 of the measured value, and 0.65 to 1.1 for eight in ten. About a quarter of those were measured as diffusivities, which we multiplied by our own heat capacities. For 19 oxide and nitride films the median was 0.8 too, but that range was 0.5 to 1.6, and it predicted the changes between one laboratory's films no better than assuming none. In–Zn and In–Ga–Zn oxides read 0.45 to 0.75, and no oxide of Hf or Zr could be checked. Other temperatures are nearly unchecked, and the cold values can be much lower still, as Si₃N₄'s was at 100 K.", "at_300_k_w_per_m_k": 0.928, "along_x_y_and_z_at_300_k_w_per_m_k": [0.988, 0.862, 0.934], "by_temperature_w_per_m_k": {"100 K": 0.438, "150 K": 0.623, "200 K": 0.757, "250 K": 0.855, "300 K": 0.928, "400 K": 1.03, "500 K": 1.09, "600 K": 1.13}}, "dielectric_response": {"method": "Perturbation theory in r²SCAN+rVV10 by our DFT code, on a shifted 2×2×2 mesh, with the ions' part from the harmonic modes at Γ. One soft mode can dominate that part in a cell.", "known_error": "These weren't themselves checked against measurements. In 356 oxide cells both constants were a median 2% above those of a method in VASP, whose static constant erred by about 25% against measured oxides. That one was 1.6 to 1.8 times too high for five of nine films with much La or Zr, and only 0.4 to 0.6 of the four highest measured constants, those of Nb₂O₅, SrTa₂O₆, LaLuO₃ and a bismuth borate.", "electronic_dielectric_constant": 2.51, "static_dielectric_constant": 4.84, "mean_born_charges_e": {"Al": 2.66, "B": 2.01, "N": -1.97, "O": -1.7, "Si": 3.2}}, "notes_on_the_results": {"caution": ["In this cell, as last relaxed in r²SCAN+rVV10 by our DFT code, boron has only two neighbours within 2 Å at 4 of 8 sites. The learned potential's fast quench often leaves such atoms, which a real glass needn't have. In r²SCAN+rVV10, cells with them typically have a harmonic mode at 1,800 to 2,100 cm⁻¹, which cells without them lack."]}, "run_times": ["r²SCAN+rVV10 relaxation, perturbation theory with a field and Allen–Feldman sums in our DFT code (99 atoms): 384 s on 16 vCPUs (AMD EPYC)."]}